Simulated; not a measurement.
{"reaction": "MoO2(iPr-amd)2 + NH3 → MoO2(NH2)(iPr-amd) + HiPr-amd", "what": "Exchange of iPr-amd in bis(N,N'-diisopropylacetamidinato)dioxomolybdenum with NH3, in the gas", "ligands": {"iPr-amd": "N,N'-diisopropylacetamidinato", "NH2": "amido"}, "about": "Each species is calculated as one uncharged molecule in vacuum, in its lowest form found, whatever its form in a real solid, liquid or vapour. Molecules are chosen to fill series, and some have never been made.", "series": ["Exchange of X in MoO2X2 with NH3, in the gas"], "method": {"program": "The DFT code, in Gaussian basis sets, with all electrons and scalar relativity (X2C).", "structures": "Shapes, conformers and spins were searched with the learned potential OrbMol-v2. The lowest few of each spin were then relaxed in PBE0-D3(BJ), which also gave the harmonic vibrations. That used x2c-TZVPPall on C and H, and the energies' basis on other atoms.", "energies": "Single points on those structures, each with a search for lower electronic states, in x2c-TZVPPall (quadruple zeta from K on) with added diffuse functions, and with no counterpoise correction. Open shells are unrestricted, and so is a singlet where that lowers it. Each species has the spin that is lowest in ωB97M-V, which is the main method. ωB97M(2) is a double hybrid.", "thermal_terms": "An ideal gas at 1 bar, of rigid rotors with PBE0-D3(BJ)'s unscaled harmonic vibrations. The entropy of modes under about 100 cm⁻¹ is damped by Grimme's formula. Only one conformer counts, so entropies and free energies of floppy molecules are rough. All the methods share these terms, and the spin–orbit shift.", "charges_and_bond_orders": "Intrinsic charges and spin populations come from the DFT code's own form of intrinsic atomic orbitals, and bond orders are Wiberg–Mayer indices in similar orbitals.", "spin_orbit_coupling": "Its shift is that of self-consistent two-component PBE0, in a triple-zeta basis with spin–orbit core potentials on heavy atoms. A light degenerate radical has its first-order lowering instead, and a free F, Cl or Br atom has its hydride's shift plus that lowering (an atom's from the DFT code's built-in PBE atom)."}, "check_against_measurements": "This reaction counts as unchecked, as the check had too few cases like it. On 30 measured exchange enthalpies (nearly all the mean, per ligand, of replacing all of a centre's halides, methyls or hydrides with HF or water), ωB97M-V is off by a mean of 5 kJ/mol (11%), and passes the marks that were set beforehand.", "check_of_the_search": "Of 139 random reactions that were searched again, with 2.5 times the effort and other random starts, 0 of 263 species and 2 of 32 saddles came out over 4 kJ/mol lower. The largest fall in a barrier was 41 kJ/mol (13%). The reaction enthalpies moved by a mean of 0.1 kJ/mol (0.04%). That leaves out 1 whose repeat hadn't ended.", "products_less_reactants": {"enthalpy_at_298_K_kJ_per_mol": {"ωB97M-V": 60.3, "PBE0-D3(BJ)": 47.5, "r²SCAN-D4": 51.3, "ωB97M(2)": 71.8}, "agreement": "The 4 values agree on its sign. They span 24 kJ/mol, or 40% of ωB97M-V's.", "its_parts_kJ_per_mol": {"ωB97M-V electronic energy": 61.6, "spin–orbit shift": 0.0, "PBE0-D3(BJ) zero-point energy": 1.5, "heating to 298 K": -2.9}, "PBE0-D3(BJ)_entropy_at_298_K_J_per_mol_K": 83, "ωB97M-V_Gibbs_energy_at_1_bar_kJ_per_mol": {"298 K": 36, "500 K": 17, "700 K": -1}, "D3(BJ)_dispersion's_part_of_PBE0's_value_kJ_per_mol": 34.0}, "barrier": {"path": "One step, in the reactant's spin, in which one molecule of the co-reactant binds to the centre, and passes a hydrogen to the leaving ligand's donor atom. No other mechanism was searched, and one may be faster. Any complex of the two reactants isn't calculated here. Where a Lewis acid meets a base such as NH3 or H2O, the barrier from their complex can be higher by 100 kJ/mol or more.", "search": "It's the lowest found in 48 tries with the learned potential OrbMol-v2, refined in PBE0-D3(BJ). Only the potential's own saddle, which lies close by, was followed downhill to both sides.", "check_against_measurements": "This kind of step is unchecked, as the check had no such case. A check on 9 measured activation energies (of β-hydride elimination from alkyls of B, Al and Ga, and of the decay of SiH4, Si2H6 and GeH4) missed its marks, as only 5 gave a saddle in PBE0. With ωB97M-V added for such saddles, 9 of the same cases give one, and ωB97M-V is off by a mean of 10 kJ/mol (6.3%), and most on Si2H6, whose saddle lies under its products. Its changes between like molecules are 83% off, and too few are clear for a verdict.", "from_the_separate_reactants_to_the_saddle_without_tunnelling": {"enthalpy_at_298_K_kJ_per_mol": {"ωB97M-V": 72.6, "PBE0-D3(BJ)": 53.7, "r²SCAN-D4": 53.9, "ωB97M(2)": 70.2}, "agreement": "The 4 values agree on its sign. They span 19 kJ/mol, or 26% of ωB97M-V's.", "its_parts_kJ_per_mol": {"ωB97M-V electronic energy": 76.5, "spin–orbit shift": 0.0, "PBE0-D3(BJ) zero-point energy": 4.3, "heating to 298 K": -8.2}, "PBE0-D3(BJ)_entropy_at_298_K_J_per_mol_K": -181, "ωB97M-V_Gibbs_energy_at_1_bar_kJ_per_mol": {"298 K": 127, "500 K": 162, "700 K": 196}, "D3(BJ)_dispersion's_part_of_PBE0's_value_kJ_per_mol": -24.5}, "saddle_in_PBE0-D3(BJ)": {"imaginary_wavenumber_cm⁻¹": 1017, "breaking": [{"bond": "N–H", "length_Å": 1.302, "order": 0.42}, {"bond": "Mo–N", "length_Å": 3.312, "order": 0.02}], "forming": [{"bond": "N–H", "length_Å": 1.243, "order": 0.46}, {"bond": "Mo–N", "length_Å": 2.16, "order": 0.49}], "moving_hydrogen's_intrinsic_charge_e": 0.28, "centre's_intrinsic_charge_e": 1.7, "atoms_Å": "Mo 0.000 0.000 0.000; O 1.648 -0.150 0.295; O -0.493 1.462 0.675; C 2.822 0.081 -2.599; C 1.674 1.076 -2.615; C 2.085 2.386 -1.950; N 0.466 0.552 -1.993; C -0.758 0.876 -2.451; C -0.958 1.554 -3.770; N -1.690 0.527 -1.620; C -3.076 0.913 -1.744; C -3.948 -0.274 -2.128; C -3.541 1.546 -0.442; H 3.116 -0.148 -1.576; H 3.683 0.508 -3.117; H 2.553 -0.848 -3.101; H 1.450 1.288 -3.666; H 2.954 2.819 -2.450; H 1.272 3.113 -1.979; H 2.338 2.209 -0.904; H -0.531 2.559 -3.762; H -0.449 0.989 -4.553; H -2.009 1.626 -4.033; H -3.183 1.672 -2.527; H -3.593 -0.734 -3.053; H -4.983 0.041 -2.275; H -3.927 -1.027 -1.340; H -3.394 0.850 0.383; H -4.599 1.808 -0.499; H -2.962 2.442 -0.219; C -3.700 -3.645 2.079; C -3.872 -2.377 1.248; C -4.480 -1.273 2.097; N -2.609 -1.912 0.713; C -1.952 -2.490 -0.271; C -2.580 -3.640 -1.015; N -0.737 -2.046 -0.600; C 0.062 -2.920 -1.475; C -0.016 -2.526 -2.944; C 1.500 -3.020 -0.997; H -3.284 -4.462 1.490; H -4.658 -3.973 2.487; H -3.022 -3.453 2.914; H -4.575 -2.588 0.432; H -3.800 -0.993 2.904; H -5.417 -1.609 2.545; H -4.684 -0.384 1.502; H -2.227 -4.597 -0.625; H -3.661 -3.622 -0.901; H -2.347 -3.604 -2.075; H -0.340 -3.931 -1.386; H 0.515 -3.258 -3.557; H -1.049 -2.474 -3.290; H 0.433 -1.548 -3.098; H 2.038 -3.747 -1.608; H 1.538 -3.352 0.042; H 2.021 -2.068 -1.059; N -0.650 -0.862 1.871; H -1.786 -1.327 1.437; H -0.669 -0.169 2.606; H -0.080 -1.642 2.170"}}, "repeat_with_ωB97M-V's_structures": {"barrier": {"enthalpy_at_298_K_kJ_per_mol": {"ωB97M-V": 71.4, "PBE0-D3(BJ)": 54.3, "r²SCAN-D4": 54.4, "ωB97M(2)": 69.8}, "change_from_the_first_kJ_per_mol": {"ωB97M-V electronic energy": -0.8, "zero-point energy": -0.6}}}, "rates": {"method": "Transition-state theory for this one path, with no tunnelling or recrossing, for a free precursor molecule in 100 Pa of the co-reactant. It's capped where the step or its reverse would outrun the collisions of hard spheres 5 Å across. Where the two bind by over about 90 kJ/mol, most of the precursor can be held as their complex, and reacts more slowly than this. It's the forward rate alone, in the high-pressure limit, so a small molecule at a reactor's pressure can be far slower, and a surface far faster. The rates aren't checked against measurements, and an error of 10 kJ/mol changes one 8-fold at 300 °C. The methods share their entropies, whose error can be tenfold too, and isn't in the spread.", "200 °C": {"log10_of_the_rate_per_s": {"ωB97M-V": -7.3, "PBE0-D3(BJ)": -5.3, "r²SCAN-D4": -5.3, "ωB97M(2)": -7.1}, "spread_across_methods_in_powers_of_ten": 2.1, "in_ωB97M-V": {"set_by": "the saddle", "ΔH_kJ_per_mol": 72, "log10_of_the_prefactor_of_exp(−ΔH/RT)_per_s": 0.6}}, "300 °C": {"log10_of_the_rate_per_s": {"ωB97M-V": -5.8, "PBE0-D3(BJ)": -4.1, "r²SCAN-D4": -4.1, "ωB97M(2)": -5.6}, "spread_across_methods_in_powers_of_ten": 1.7, "in_ωB97M-V": {"set_by": "the saddle", "ΔH_kJ_per_mol": 73, "log10_of_the_prefactor_of_exp(−ΔH/RT)_per_s": 0.8}}, "400 °C": {"log10_of_the_rate_per_s": {"ωB97M-V": -4.7, "PBE0-D3(BJ)": -3.2, "r²SCAN-D4": -3.2, "ωB97M(2)": -4.5}, "spread_across_methods_in_powers_of_ten": 1.5, "in_ωB97M-V": {"set_by": "the saddle", "ΔH_kJ_per_mol": 73, "log10_of_the_prefactor_of_exp(−ΔH/RT)_per_s": 1.0}}}, "species": [{"species": "MoO2(iPr-amd)2", "name": "bis(N,N'-diisopropylacetamidinato)dioxomolybdenum", "formula": "C16H34MoN4O2", "spin": "singlet", "starts_relaxed": {"by the learned potential": 60, "by DFT, until clearly higher": 2}, "in_PBE0-D3(BJ)": {"bonds_to_the_centre": [{"ligand": "O", "count": 2, "distances_Å": {"Mo–O": 1.686}, "bond_order": 1.79, "relaxed_force_constant_N_per_m": 771, "ligand's_intrinsic_charge_e": -0.56}, {"ligand": "iPr-amd", "count": 2, "binds": "by 2 of its 2 possible donor atoms", "distances_Å": {"Mo–N": [2.077, 2.326]}, "sum_of_those_bonds'_orders": 0.88, "ligand's_intrinsic_charge_e": -0.29}], "angles_degrees": {"N–Mo–N": [59, 79, 93, 145], "N–Mo–O": [92, 95, 106, 151], "O–Mo–O": [107]}, "centre's_charge_e": {"intrinsic": 1.69, "Bader": 2.64}, "dipole_moment_D": 4.62, "highest_filled_level_eV": -5.95, "orbital_gap_eV": 4.56, "zero_point_energy_kJ_per_mol": 1304.1, "entropy_at_298_K_J_per_mol_K": 768, "strongest_harmonic_infrared_bands_[cm⁻¹,km/mol]": [[974, 189], [1258, 168], [1467, 210], [1658, 525], [3129, 284]], "atoms_Å": "Mo 0.000 0.000 0.000; O 1.320 -0.247 1.019; O -0.907 1.252 0.674; C 3.533 0.612 -1.209; C 2.390 1.552 -1.558; C 2.366 2.757 -0.627; N 1.115 0.859 -1.527; C 0.167 0.949 -2.479; C 0.402 1.665 -3.768; N -0.917 0.342 -2.110; C -2.157 0.299 -2.842; C -2.748 -1.101 -2.776; C -3.127 1.336 -2.292; H 3.390 0.201 -0.209; H 4.483 1.148 -1.233; H 3.590 -0.216 -1.917; H 2.553 1.912 -2.579; H 3.306 3.309 -0.683; H 1.549 3.434 -0.885; H 2.219 2.430 0.404; H 0.642 2.713 -3.580; H 1.251 1.222 -4.293; H -0.468 1.623 -4.417; H -1.972 0.527 -3.899; H -2.054 -1.835 -3.187; H -3.682 -1.149 -3.339; H -2.951 -1.372 -1.740; H -3.293 1.166 -1.228; H -4.086 1.287 -2.812; H -2.721 2.343 -2.406; C -1.816 -1.419 2.875; C -2.408 -1.595 1.483; C -3.528 -0.598 1.232; N -1.373 -1.486 0.472; C -0.815 -2.526 -0.175; C -1.329 -3.920 -0.029; N 0.180 -2.133 -0.908; C 1.054 -2.982 -1.677; C 1.331 -2.347 -3.031; C 2.344 -3.239 -0.911; H -1.017 -2.141 3.055; H -2.582 -1.549 3.642; H -1.392 -0.418 2.978; H -2.835 -2.601 1.418; H -3.136 0.419 1.253; H -4.296 -0.692 2.002; H -3.994 -0.769 0.261; H -2.379 -3.965 -0.324; H -0.767 -4.622 -0.637; H -1.266 -4.238 1.013; H 0.566 -3.947 -1.862; H 1.982 -2.988 -3.629; H 0.403 -2.182 -3.581; H 1.820 -1.382 -2.897; H 3.033 -3.848 -1.500; H 2.140 -3.755 0.029; H 2.830 -2.293 -0.669"}}, {"species": "NH3", "name": "ammonia", "formula": "H3N", "smiles": "N", "spin": "singlet"}, {"species": "MoO2(NH2)(iPr-amd)", "name": "amido(N,N'-diisopropylacetamidinato)dioxomolybdenum", "formula": "C8H19MoN3O2", "spin": "singlet", "starts_relaxed": {"by the learned potential": 40, "by DFT, until clearly higher": 3}, "in_PBE0-D3(BJ)": {"bonds_to_the_centre": [{"ligand": "O", "count": 2, "distances_Å": {"Mo–O": 1.681}, "bond_order": 1.79, "relaxed_force_constant_N_per_m": 793, "ligand's_intrinsic_charge_e": -0.56}, {"ligand": "NH2", "count": 1, "distances_Å": {"Mo–N": 1.953}, "bond_order": 0.93, "relaxed_force_constant_N_per_m": 336, "ligand's_intrinsic_charge_e": -0.28}, {"ligand": "iPr-amd", "count": 1, "binds": "by 2 of its 2 possible donor atoms", "distances_Å": {"Mo–N": [2.151, 2.18]}, "sum_of_those_bonds'_orders": 0.91, "ligand's_intrinsic_charge_e": -0.28}], "angles_degrees": {"N–Mo–N": [60, 91, 150], "N–Mo–O": [92, 95, 102, 119, 121], "O–Mo–O": [114]}, "centre's_charge_e": {"intrinsic": 1.7, "Bader": 2.62}, "dipole_moment_D": 5.71, "highest_filled_level_eV": -6.39, "orbital_gap_eV": 4.98, "zero_point_energy_kJ_per_mol": 726.8, "entropy_at_298_K_J_per_mol_K": 576, "strongest_harmonic_infrared_bands_[cm⁻¹,km/mol]": [[434, 187], [995, 217], [1533, 126], [1543, 173], [1633, 330]], "atoms_Å": "Mo 0.000 0.000 0.000; O -1.395 -0.905 -0.248; O -0.294 1.646 0.216; N 0.844 -0.050 -1.760; H 0.831 -0.856 -2.365; H 1.515 0.632 -2.079; C -0.224 1.488 3.729; C -0.662 0.092 3.306; C -2.147 0.051 2.989; N 0.084 -0.350 2.150; C 1.280 -0.875 2.132; C 2.055 -1.320 3.326; N 1.718 -0.954 0.875; C 2.958 -1.591 0.486; C 2.701 -2.789 -0.416; C 3.912 -0.598 -0.160; H -0.373 2.187 2.905; H -0.803 1.831 4.589; H 0.834 1.504 4.000; H -0.476 -0.605 4.133; H -2.381 0.749 2.183; H -2.729 0.333 3.868; H -2.450 -0.945 2.668; H 2.248 -2.393 3.273; H 1.516 -1.110 4.245; H 3.020 -0.812 3.361; H 3.440 -1.964 1.396; H 2.027 -3.500 0.065; H 2.244 -2.469 -1.353; H 3.635 -3.303 -0.653; H 3.492 -0.218 -1.091; H 4.097 0.250 0.502; H 4.868 -1.074 -0.388"}}, {"species": "HiPr-amd", "name": "N,N'-diisopropylacetamidine", "formula": "C8H18N2", "smiles": "CC(=NC(C)C)NC(C)C", "spin": "singlet"}], "run_times": ["search over shapes, conformers and spins, with the learned potential OrbMol-v2, 4 runs (4 to 57 atoms): 11 to 1,385 s each on 4 vCPUs (AMD EPYC).", "PBE0-D3(BJ) relaxations and vibrations, in the DFT code (57 atoms): 1,107 s on 32 vCPUs (AMD EPYC).", "single points in four functionals, with PBE0's charges and bond orders, in the DFT code, 4 runs (57 to 61 atoms): 436 to 719 s each on 32 vCPUs (AMD EPYC).", "PBE0-D3(BJ) relaxations and vibrations, in the DFT code (4 atoms): 7 s on 4 vCPUs (AMD EPYC).", "single points in four functionals, with PBE0's charges and bond orders, in the DFT code, 2 runs (4 atoms): 7 to 15 s each on 4 vCPUs (AMD EPYC).", "PBE0-D3(BJ) relaxations and vibrations, in the DFT code, 2 runs (28 to 33 atoms): 95 to 1,025 s each on 16 vCPUs (AMD EPYC).", "single points in four functionals, with PBE0's charges and bond orders, in the DFT code, 2 runs (28 to 33 atoms): 60 to 235 s each on 16 vCPUs (AMD EPYC).", "PBE0 single points without and with spin–orbit coupling, in the DFT code, 2 runs (33 to 57 atoms): 38 to 93 s each on 16 vCPUs (AMD EPYC).", "PBE0 single points without and with spin–orbit coupling, in the DFT code (4 atoms): 3 s on 4 vCPUs (AMD EPYC).", "PBE0 single points without and with spin–orbit coupling, in the DFT code (28 atoms): 14 s on 8 vCPUs (AMD EPYC).", "search for the saddle point, with the learned potential OrbMol-v2 (61 atoms): 5,287 s on 4 vCPUs (AMD EPYC).", "PBE0-D3(BJ) saddle search and vibrations, in the DFT code (61 atoms): 904 s on 32 vCPUs (AMD EPYC).", "PBE0 single points without and with spin–orbit coupling, in the DFT code (61 atoms): 61 s on 32 vCPUs (Intel Xeon).", "ωB97M-V saddle search, relaxations and vibrations, in the DFT code (61 atoms): 179 s on one H100."]}